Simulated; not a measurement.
{"formula": "VMnRuIr", "space_group": "F-43m", "property": "Mössbauer parameters", "of": {"nucleus": "99Ru"}, "method": {"name": "r²SCAN", "program": "dft", "known_error": "In our tests its isomer shifts missed 11 measured ones by 0.06 mm/s on average, of a range of 1.9."}, "notes": ["The parameters are for atoms at rest. Velocities are for the γ ray of 89.4 keV. The coupling is eQVzz, for the excited level's tabulated quadrupole moment Q of +231 mb (Stone, IAEA, INDC(NDS)-0833, 2021).", "The hyperfine field rests on the calculated magnetic order, leaves out its orbital and dipolar parts, which can be as large, and isn't given as a value. In our tests on two oxides, with parallel spins, it was 0.9 and 2.9 times the measured one.", "The isomer shift is against Ru metal, from the density at the nucleus by a straight line that is fitted to the measured shifts of 11 sites. Four of those are complex ions, which we calculated in salts of our own choice. We haven't compared this nucleus's calculated couplings with measured ones.", "Spin–orbit coupling is left out, which can move the gradients at and beside Ir. In our tests it moved some heavy elements' by next to nothing, and Bi's in Bi₂Se₃ by over half.", "The gradients are those of the magnetic state, whose order, uneven filling of the orbitals or slight distortion can give a site a gradient or an asymmetry that the structure's symmetry forbids.", "A range runs over a site's atoms, which the magnetic state makes differ.", "The remaining notes are on the crystal's structure and ground state.", "A non-collinear magnetic order, of which none was calculated, may be lower.", "r²SCAN can give a metal moments that are too large, or that the real one lacks, and can choose the wrong order."], "caution": "The crystal's structure or ground state is in some doubt; see the notes after the results.", "values": {"sites": {"Ru": {"isomer_shift_mm_per_s": {"from": -0.17, "to": -0.15}, "quadrupole_coupling_mm_per_s": {"from": -0.04, "to": 0.01}, "Vzz_1e21_V_per_m2": {"from": -0.56, "to": 0.07}, "asymmetry": 0, "Vzz_axis": "along ⟨111⟩ (along its bonds to Mn and V)", "contact_hyperfine_field_T": null}}}, "structure": {"cell": {"a": 6.025}, "sites": [["V", "4a", 0, 0, 0], ["Mn", "4b", 0.5, 0.5, 0.5], ["Ru", "4c", 0.25, 0.25, 0.25], ["Ir", "4d", 0.75, 0.75, 0.75]], "relaxed_in": "r²SCAN", "starting_structure": "a calculated one from the Alexandria database"}, "ground_state": {"method": "r²SCAN", "program": "dft", "energy_above_hull_meV_per_atom": 8, "magnetic_order": "antiferromagnetic", "kind_of_order_is_decided_in_this_method": false}, "notes_on_the_results": {"notes": ["At Ru the calculation gives a contact hyperfine field of size 9.2 to 22.4 T.", "By Löwdin's projections, Ru's d orbitals hold 7.47 electrons, and dxy + dx²−y² − (dxz + dyz)/2 − dz² is −0.01, with z along the axis of Vzz. These counts move charge from anions to cations, so they compare only between sites with like neighbours, and to about 0.03 electron. A positive imbalance makes Vzz more positive, but uneven p orbitals, which aren't counted, often outweigh it.", "The structure's symmetry would allow no gradient at Ru, but the magnetic order, or a distortion too slight to be shown, breaks that symmetry.", "The remaining notes are on the crystal's structure and ground state.", "The magnetic order is undecided, since the lowest states are too close to rank with confidence.", "In its magnetic order, a distortion shifts atoms by up to 0.02 Å, which is averaged out in the structure that is given."]}, "run_times": {"this_property": ["r²SCAN single point with electric field gradients, 2 runs (16 atoms, spin-polarised): 28 s (432 k-points) and 67 s (1,024 k-points) on 16 vCPUs (AMD EPYC).", "r²SCAN single point (16 atoms, 1,024 k-points, spin-polarised): 2.5 min on 16 vCPUs (Intel Xeon).", "Together these used 66 vCPU-minutes."]}}